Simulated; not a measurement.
{"formula": "RbHgPuS3", "space_group": "Cmcm", "property": "electric field gradients and quadrupole couplings", "method": {"name": "r²SCAN+rVV10", "program": "dft", "known_error": "These runs use the DFT code's usual PAW data, as the ground state did."}, "notes": ["The gradients are for atoms at rest. Vzz is the tensor's principal value of largest size. A coupling is the size of eQVzz/h, for the isotope's tabulated quadrupole moment Q (Stone, IAEA, INDC(NDS)-0833, 2021). A site's number counts its element's sites in the structure's order.", "Spin–orbit coupling is left out, which can move the gradients at and beside Hg and Pu. In our tests it moved some heavy elements' by next to nothing, and Bi's in Bi₂Se₃ by over half.", "We haven't compared a gradient at Hg with measurement, so the known error doesn't cover it.", "The gradients are those of the magnetic state, whose order, uneven filling of the orbitals or slight distortion can give a site a gradient or an asymmetry that the structure's symmetry forbids. Where it makes a site's atoms differ, the largest is given. An NQR line leaves out the hyperfine field of that order, which would split it.", "The remaining notes are on the crystal's structure and ground state.", "A partly filled 5f shell has several states in r²SCAN, and a calculation can end in one that is up to 0.1 eV per atom above the lowest, with another gap and another ranking of the magnetic orders.", "r²SCAN puts the filled 5f levels of plutonium too high and the empty ones too low, so the real gap may be much wider than r²SCAN's.", "r²SCAN+rVV10 can choose the wrong magnetic order, or give one to a crystal that really has none."], "caution": "The crystal's structure or ground state is in some doubt; see the notes after the results.", "structure": {"cell": {"a": 4.182, "b": 14.535, "c": 10.798}, "sites": [["Rb", "4c", 0, 0.2619, 0.25], ["Hg", "4c", 0, 0.5522, 0.25], ["Pu", "4a", 0, 0, 0], ["S", "4c", 0, 0.9383, 0.25], ["S", "8f", 0, 0.3734, 0.545]], "relaxed_in": "r²SCAN+rVV10", "starting_structure": "a calculated one from the Alexandria database"}, "values": {"sites": {"Rb": {"Vzz_1e21_V_per_m2": 1.57, "asymmetry": 0.12, "isotope": "87Rb", "quadrupole_coupling_size_MHz": 5.06, "highest_NQR_line_MHz": 2.54}, "Hg": {"Vzz_1e21_V_per_m2": -26.1, "asymmetry": 0.21, "Vzz_axis": "along c", "isotope": "201Hg", "quadrupole_coupling_size_MHz": 244, "highest_NQR_line_MHz": 123}, "Pu": {"Vzz_1e21_V_per_m2": null}, "S1": {"Vzz_1e21_V_per_m2": -7.52, "asymmetry": 0.72, "isotope": "33S", "quadrupole_coupling_size_MHz": 12.6, "highest_NQR_line_MHz": 6.83}, "S2": {"Vzz_1e21_V_per_m2": 12.3, "asymmetry": 0.02, "isotope": "33S", "quadrupole_coupling_size_MHz": 20.7, "highest_NQR_line_MHz": 10.4}}}, "ground_state": {"method": "r²SCAN+rVV10", "program": "dft", "energy_above_hull_meV_per_atom": 14, "magnetic_order": "ferromagnetic", "kind_of_order_is_decided_in_this_method": false}, "notes_on_the_results": {"notes": ["In 10²¹ V/m², Vzz comes out as +13.4 (asymmetry 0.63) at Pu. That isn't given as a value, since the f shell may be partly filled, and this calculation can't be relied on for which of its orbitals are filled.", "The remaining notes are on the crystal's structure and ground state.", "The ground state's moments on plutonium are the spins alone, without the orbital moments that spin–orbit coupling brings. The real moments on plutonium, and their order, may be quite different, or they may vanish.", "The magnetic order is undecided, since the lowest states are too close to rank with confidence."]}, "run_times": {"this_property": ["r²SCAN+rVV10 single point with electric field gradients (12 atoms, 144 k-points, spin-polarised): 2.6 min on 4 vCPUs (Intel Xeon)."]}}